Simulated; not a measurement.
{"formula": "YScGe2", "space_group": "Pmc2_1", "property": "electric field gradients and quadrupole couplings", "method": {"name": "r²SCAN", "program": "dft", "known_error": "In our tests on 74 crystals, 83 quadrupole couplings of various elements lay typically 10% from the measured ones, and within 25% four times in five, though small ones can be far off."}, "notes": ["The gradients are for atoms at rest. Vzz is the tensor's principal value of largest size. A coupling is the size of eQVzz/h, for the isotope's tabulated quadrupole moment Q (Stone, IAEA, INDC(NDS)-0833, 2021). A site's number counts its element's sites in the structure's order."], "caution": "Some of these results are doubtful; see the notes after them.", "structure": {"cell": {"a": 3.851, "b": 5.616, "c": 7.753}, "sites": [["Y", "2a", 0, 0.1307, 0], ["Sc", "2b", 0.5, 0.3707, 0.3608], ["Ge", "2a", 0, 0.3976, 0.6369], ["Ge", "2b", 0.5, 0.1065, 0.7225]], "relaxed_in": "r²SCAN", "starting_structure": "a calculated one from the Alexandria database"}, "values": {"sites": {"Y": {"Vzz_1e21_V_per_m2": -1.96, "asymmetry": 0.68}, "Sc": {"Vzz_1e21_V_per_m2": 0.59, "asymmetry": 0.6, "Vzz_axis": "at 61° to its shortest bond (to Ge)", "isotope": "45Sc", "quadrupole_coupling_size_MHz": 3.15, "highest_NQR_line_MHz": 0.649}, "Ge1": {"Vzz_1e21_V_per_m2": -8.56, "asymmetry": 0.32, "isotope": "73Ge", "quadrupole_coupling_size_MHz": 40.6, "highest_NQR_line_MHz": 6.7}, "Ge2": {"Vzz_1e21_V_per_m2": -9.8, "asymmetry": 0.11, "isotope": "73Ge", "quadrupole_coupling_size_MHz": 46.4, "highest_NQR_line_MHz": 7.73}}}, "ground_state": {"method": "r²SCAN", "program": "dft", "energy_above_hull_meV_per_atom": 40, "magnetic_order": "none"}, "notes_on_the_results": {"notes": ["At Y, Ge1 and Ge2, a coarser mesh of k-points may change the gradient by up to a quarter, or by 0.04 × 10²¹ V/m² where it is small.", "The remaining notes are on the crystal's structure and ground state.", "Another structure of this formula, one from Alexandria in space group Amm2, lies 7 meV per atom below the crystal."]}, "run_times": {"this_property": ["r²SCAN single point with electric field gradients, 2 runs (8 atoms): 12 s (1,056 k-points) and 37 s (2,400 k-points) on 16 vCPUs."]}}